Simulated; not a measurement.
{"material": "amorphous C₇₈H₂₂ at 1.914 g/cm³", "nominal_atomic_percent": {"C": 78.0, "H": 22.0}, "how_its_cells_were_made": "Learned potentials (NEPs) cooled 6 melts of about 118 atoms (starting temperature 4000 K) at 140 K/ps, at the stated density. Of several coolings of each, the amorphous one of lowest energy was annealed by the learned potential PET-MAD. The amorphous ones were 5 from NEP89. VASP, in r²SCAN+rVV10 without spin, then relaxed each glass's atoms at 0 K. Springs hindered gas molecules from forming while it was hot. The density is an input. So fast a quench leaves far more dangling bonds than a real film has, and the composition may really crystallise or unmix.", "remarks": ["Some of these results are doubtful; see the notes after them."], "cell": "Number 4 of 5. One cell's values scatter about the glass's.", "atoms_in_the_cell": {"C": 93, "H": 26}, "structure": {"method": "A learned potential's quench, last relaxed in r²SCAN+rVV10 by our DFT code.", "cubic_cell_side_angstrom": 9.973, "positions_angstrom": {"C": [[9.82, 9.07, 6.82], [4.85, 1.46, 5.22], [2.76, 6.33, 6.11], [9.08, 5.19, 6.74], [4.31, 2.71, 0.84], [1.36, 5.91, 5.73], [8.39, 3.33, 8.31], [3.81, 6.21, 0.56], [9.29, 7.49, 4.7], [8.27, 9.47, 8.73], [7.42, 8.48, 6.72], [3.83, 9.44, 1.29], [8.53, 5.27, 5.33], [9.35, 3.82, 7.47], [9.95, 6.63, 9.08], [7.97, 1.08, 3.13], [9.26, 0.07, 9.55], [0.74, 3.26, 7.64], [5.16, 9.79, 1.78], [8.57, 6.46, 8.83], [2.88, 2.39, 6.72], [4.33, 7.45, 0.45], [0.19, 7.28, 0.36], [9.34, 3.72, 2.2], [4.38, 0.12, 5.3], [2.62, 8.5, 5.1], [9.43, 8.09, 3.25], [5.17, 2.29, 1.88], [2.55, 2.51, 9.11], [2.86, 9.24, 2.21], [0.46, 5.86, 6.89], [6.59, 1.13, 3.51], [4.41, 9.66, 8.92], [5.81, 6.72, 6.44], [8.39, 2.87, 4.69], [6.2, 3.19, 9.33], [8.9, 2.0, 3.76], [1.64, 2.99, 6.58], [8.18, 0.3, 1.92], [3.17, 5.76, 7.37], [2.93, 2.43, 0.54], [0.75, 6.75, 4.61], [3.44, 7.42, 5.61], [6.17, 1.7, 4.71], [7.32, 7.03, 6.43], [8.55, 4.29, 4.39], [4.38, 5.16, 7.81], [3.98, 2.6, 5.7], [2.28, 5.85, 8.41], [8.51, 8.02, 2.15], [2.95, 5.33, 9.66], [6.5, 9.36, 6.3], [2.0, 0.81, 4.56], [7.07, 3.87, 8.45], [9.08, 0.57, 0.9], [5.26, 9.02, 5.69], [2.22, 1.57, 3.46], [6.53, 6.78, 0.19], [8.87, 7.38, 0.95], [5.62, 5.55, 7.22], [4.15, 4.56, 9.06], [2.99, 9.83, 5.1], [6.13, 8.78, 1.6], [6.82, 5.05, 7.74], [3.23, 1.84, 8.02], [0.79, 8.45, 3.17], [1.3, 2.31, 2.62], [5.51, 1.02, 2.43], [1.72, 2.65, 1.27], [0.06, 8.5, 5.56], [1.26, 8.2, 4.64], [0.82, 9.77, 7.61], [9.68, 3.92, 0.84], [8.05, 6.66, 5.08], [0.76, 3.21, 0.33], [3.65, 8.76, 9.94], [7.45, 8.99, 1.96], [7.91, 6.86, 0.02], [8.54, 8.99, 7.47], [1.27, 3.05, 8.94], [9.94, 2.59, 2.89], [8.6, 4.58, 2.98], [5.7, 7.6, 0.91], [1.36, 8.05, 0.71], [7.98, 5.98, 7.5], [4.85, 7.67, 5.9], [7.19, 2.52, 5.49], [3.97, 0.75, 8.32], [4.93, 3.56, 9.76], [1.62, 8.61, 2.03], [0.54, 0.23, 8.89], [0.92, 6.19, 8.15], [2.27, 8.35, 9.69]], "H": [[9.11, 4.62, 0.26], [3.24, 1.62, 3.09], [7.33, 6.71, 4.26], [2.08, 8.02, 8.69], [7.51, 1.95, 6.38], [6.61, 2.3, 9.79], [4.36, 5.58, 1.26], [0.89, 6.24, 3.65], [5.92, 3.04, 2.14], [1.33, 3.23, 5.57], [3.15, 9.48, 3.2], [6.72, 3.42, 5.89], [0.98, 0.71, 4.92], [5.49, 9.49, 8.97], [6.67, 0.41, 6.57], [4.66, 3.34, 6.16], [3.56, 3.13, 4.84], [6.03, 6.11, 9.49], [2.28, 4.77, 0.32], [9.81, 1.33, 1.14], [7.27, 9.37, 9.11], [8.24, 5.53, 2.58], [1.46, 4.92, 5.28], [1.34, 0.67, 9.46], [1.81, 9.91, 7.22], [8.61, 2.43, 8.87]]}}, "density": {"method": "It's an input.", "g_per_cm3": 1.91}, "pressure": {"method": "The static pressure at that density, in r²SCAN+rVV10 by our DFT code.", "known_error": "It was within 1.5 GPa of VASP's in 19 films. It depends on the quench, and isn't a prediction of a deposited film's stress.", "gpa": 1.7}, "thermal_conductivity": {"method": "Calculated by the harmonic theory of Allen and Feldman, in r²SCAN+rVV10 without spin, by our plane-wave PAW DFT code. That relaxed the cell's atoms again at its volume, to 0.003 eV/Å, and found its force constants by perturbation theory, at 500 eV and the k-point (¼, ¼, ¼). They were interpolated to 4×4×4 wavevectors. The long-ranged forces of the Born charges are left out in this cell, where the filled and empty levels at that k-point, which may be a defect's, lie within 0.5 eV, and the levels there are smeared by 0.05 eV. A mode's diffusivity sums its couplings to the others by the heat flux, and we gave that sum's delta function a Gaussian's standard deviation of 2.5 meV, which is four spacings of the lower half of the modes. The modes have Bose–Einstein statistics, and the structure is frozen at every temperature. Anharmonicity, the long free paths of sound waves, any electrons' heat and a film's interfaces are left out.", "known_error": "It failed its check, and can read far too low. For 17 films of silicon nitride, silicon and carbon at room temperature, it gave a median 0.7 of the measured value, and 0.4 to 1.0 for eight in ten. It told them apart no better than one constant does. Hydrogenated silicon came out at a third of the measured value, and a bulk diamond-like carbon at under a tenth. Three carbon films read 0.8 to 1.5 at room temperature, and 0.4 to 0.9 at 100 K.", "cautions": ["Some of these results are doubtful; see the notes after them."], "at_300_k_w_per_m_k": 1.31, "along_x_y_and_z_at_300_k_w_per_m_k": [1.89, 0.798, 1.25], "by_temperature_w_per_m_k": {"100 K": 0.407, "150 K": 0.677, "200 K": 0.923, "250 K": 1.13, "300 K": 1.31, "400 K": 1.58, "500 K": 1.75, "600 K": 1.88}, "notes_on_the_results": {"cautions": ["In this cell, halving or doubling the Gaussian changes the value at 100 K by 15%."]}}, "notes_on_the_results": {"remarks": ["1 of the 6 melts ended with crystallites or stacked layers, and is left out.", "The cells together hold free molecules, which a real film might lose: 1 C2H4."]}, "run_times": ["r²SCAN+rVV10 relaxation, perturbation theory and Allen–Feldman sums in our DFT code (119 atoms): 474 s on 16 vCPUs (AMD EPYC)."]}